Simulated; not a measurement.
{"formula": "LaAgZn3", "space_group": "Cmcm", "property": "relaxed structure and formation energy", "method": {"name": "r²SCAN", "program": "dft", "known_error": "On alloys and other crystals with few anions or none in our tests, it missed measured formation enthalpies by 0.05 eV per atom and volumes by 1.5% on average. Its competing phases and elements may have used any of our builds. Put on one zero, their energies agreed within 0.13 meV per atom in nine of ten, but about one magnetic run in fifty ended in another state."}, "notes": ["A learned potential took the relaxation's first steps, and DFT finished it. No distortion of lower symmetry was looked for, except any that an order of spins or orbitals brings, so the crystal may be unstable against one.", "The hull is built from a list of measured and predicted phases of these elements, in the same method. Most of those were relaxed by a learned potential and then loosely by DFT, which in a few left the potential's cell as it was.", "In our tests the cohesive energies of 22 transition metals missed by 0.4 eV per atom on average, and a compound carries its elements' errors in proportion.", "The states at the Fermi level are averaged over about 0.1 eV.", "A label such as Zn1 counts that element's sites, in the structure's order.", "The formation energy is relative to double hcp La, fcc Ag and hcp Zn.", "Our list of phases has no other structure of this formula, so none was compared."], "values": {"formation_energy_eV_per_atom": -0.315, "energy_above_hull_meV_per_atom": 24, "cohesive_energy_eV_per_atom": 2.56, "band_gap_eV": 0.0, "states_at_fermi_level_per_eV_per_atom": 0.76, "unenhanced_sommerfeld_coefficient_mJ_per_K2_per_mol_of_atoms": 1.79, "density_g_per_cm3": 7.3, "volume_Å3_per_atom": 20.16, "magnetic_order": "none", "dimensions_of_bonding": 3, "is_polar": false, "nearest_neighbours_Å": {"Zn–Zn": 2.54, "Ag–Zn": 2.6, "La–Zn": 3.22}, "neighbours": {"La": "12 Zn at 3.22 to 3.46 Å and 5 Ag (2 at 3.26, 1 at 3.45 and 2 at 3.71 Å)", "Ag": "5 Zn (1 at 2.60 and 4 at 2.65 Å), 5 La (2 at 3.26, 1 at 3.45 and 2 at 3.71 Å) and 2 Ag at 3.63 Å", "Zn1": "4 Zn at 2.54 Å, 1 Ag at 2.60 Å and 4 La (2 at 3.22 and 2 at 3.35 Å)", "Zn2": "5 Zn (2 at 2.54, 1 at 2.63 and 2 at 2.96 Å), 2 Ag at 2.65 Å and 4 La (2 at 3.42 and 2 at 3.46 Å)"}, "lowest_mixture_of_other_formulas": [{"formula": "LaZn4", "space_group": "Cmcm", "share_of_atoms": 0.71, "formation_energy_eV_per_atom": -0.372, "structure_is_from": "the Materials Project"}, {"formula": "La14Ag51", "space_group": "P-6", "share_of_atoms": 0.249, "formation_energy_eV_per_atom": -0.253, "structure_is_from": "the Materials Project"}, {"formula": "La2Ag2Zn15", "space_group": "R-3m", "share_of_atoms": 0.041, "formation_energy_eV_per_atom": -0.282, "structure_is_from": "Alexandria"}], "energy_above_that_mixture_meV_per_atom": 24}, "structure": {"cell": {"a": 6.491, "b": 10.483, "c": 5.925}, "sites": [["La", "4c", 0, 0.229, 0.25], ["Ag", "4c", 0, 0.8998, 0.25], ["Zn", "4c", 0, 0.6516, 0.25], ["Zn", "8e", 0.2972, 0, 0]], "relaxed_in": "r²SCAN", "before_relaxation": {"source": "a calculated one from the Alexandria database", "space_group": "Cmcm", "cell": {"a": 6.509, "b": 10.579, "c": 6.014}, "sites": [["La", "4c", 0, 0.23, 0.25], ["Ag", "4c", 0, 0.8996, 0.25], ["Zn", "4c", 0, 0.6536, 0.25], ["Zn", "8e", 0.2973, 0, 0]]}}, "notes_on_the_results": {"notes": ["No lower state came from starting with parallel or opposed spins."]}, "run_times": {"relaxation_and_ground_state": ["The learned potential PET-MAD, first guess at the structure, which DFT may not use (10 atoms): 10 s on 4 vCPUs (AMD EPYC).", "r²SCAN single point, 9 runs (10 atoms): from 10 s (180 k-points, light settings) to 27 s (180 k-points, spin-polarised, light settings) on 4 vCPUs (AMD EPYC), summing to 2.5 min.", "r²SCAN single point, 4 runs (20 atoms, spin-polarised, light settings): from 14 s (90 k-points) to 25 s (96 k-points) on 16 vCPUs (AMD EPYC), summing to 76 s.", "r²SCAN relaxation (10 atoms, 192 k-points, 5 steps): 9 s on 16 vCPUs (AMD EPYC).", "r²SCAN single point with band energies (10 atoms, 240 k-points, bands at 211 k-points): 15 s on 16 vCPUs (AMD EPYC).", "Together these used 37 vCPU-minutes."]}}